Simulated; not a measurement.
{"formula": "HfTiCu4", "space_group": "Cmmm", "property": "magnetic ordering temperature, exchange couplings and magnons", "method": {"name": "r²SCAN linear response, with a classical Monte Carlo", "program": "The DFT code and UppASD 6.0.2"}, "notes": ["The spins are turned slightly, with all the electrons free to relax, and the energy is mapped on E = −Σ J e·e over pairs of unit vectors, so a positive J favours parallel spins.", "The Curie–Weiss temperature is much rougher than an ordering temperature, and can have the wrong sign where couplings compete.", "A coupling's neighbours are the number of such pairs that an atom of its first site has, on average.", "The values leave out spin–orbit coupling.", "The remaining notes are on the crystal's structure and ground state.", "r²SCAN can give a metal moments that are too large, or that the real one lacks, and can choose the wrong order."], "caution": "Some of these results are doubtful; see the notes after them.", "structure": {"cell": {"a": 4.527, "b": 8.26, "c": 4.516}, "sites": [["Hf", "2a", 0, 0, 0], ["Ti", "2c", 0.5, 0, 0.5], ["Cu", "4i", 0, 0.3264, 0], ["Cu", "4j", 0, 0.1796, 0.5]], "relaxed_in": "r²SCAN", "starting_structure": "a calculated one from the Alexandria database"}, "values": {"neel_temperature_K": 127, "mean_field_temperature_K": 144, "curie_weiss_temperature_K": 46, "model_keeps_the_order": true, "magnon_bandwidth_meV": 96, "fastest_magnon_speed_km_per_s": 25, "mean_spins_with_what_they_induce_μB": {"Ti": 1.02}, "chief_couplings": [{"pair": "Ti–Ti", "distance_Å": 4.52, "neighbours": 2, "spins": "parallel", "J_meV": 3.32}, {"pair": "Ti–Ti", "distance_Å": 4.52, "neighbours": 2, "spins": "parallel", "J_meV": 1.09}, {"pair": "Ti–Ti", "distance_Å": 4.71, "neighbours": 4, "spins": "opposed", "J_meV": -1.78}, {"pair": "Ti–Ti", "distance_Å": 6.39, "neighbours": 4, "spins": "parallel", "J_meV": 1.82}, {"pair": "Ti–Ti", "distance_Å": 6.52, "neighbours": 8, "spins": "opposed", "J_meV": -0.58}, {"pair": "Ti–Ti", "distance_Å": 9.14, "neighbours": 8, "spins": "opposed", "J_meV": -0.68}, {"pair": "Ti–Ti", "distance_Å": 10.1, "neighbours": 4, "spins": "parallel", "J_meV": 0.69}, {"pair": "Ti–Ti", "distance_Å": 10.12, "neighbours": 4, "spins": "parallel", "J_meV": 0.87}]}, "ground_state": {"method": "r²SCAN", "program": "dft", "energy_above_hull_meV_per_atom": 43, "magnetic_order": "antiferromagnetic"}, "notes_on_the_results": {"notes": ["In this calculation it is a metal. The moment on Hf (0.23 μB) counts as induced, and not as a spin. Induced moments are by Hirshfeld's partitioning.", "All of one atom's couplings add up to: Ti +37.3 meV. In such a sum each counts as positive where it favours this order. The model fades them out between 12 and 24 Å, and each sum is of the faded ones, though the chief couplings are given whole. In the model, parallel spins lie 13 meV per spin above this order, with the structure held.", "In the model this order is stable against every small turn, so no spiral, canting or other order lies lower.", "Moments this small change their size as they turn, which the model leaves out, so the temperatures may be wrong by a factor of two or more.", "The magnons are from linear spin-wave theory without anisotropy. The higher magnons would be broadened by the electrons' spin flips. The model holds these small moments at a fixed size, so its magnons may be far off.", "The response is on a k-mesh of 512 points, with a smearing of 0.1 eV.", "A metal's distant couplings converge slowly. In our test on 142 metals of up to 16 atoms, by the force theorem, a k-mesh 1.5 times as fine, with the couplings faded out by 36 Å, changed the mean-field temperature by a median 1%. It changed those stiffnesses and magnon speeds that we would give as values by a median 3%, and one in ten by over 14%, and it reversed the order's stability against small turns in 9 of the metals."]}, "run_times": {"this_property": ["r²SCAN single point (12 atoms, 90 k-points, spin-polarised, light settings): 17 s on 4 vCPUs (AMD EPYC).", "r²SCAN single point with exchange couplings (12 atoms, 512 k-points, spin-polarised): 6.6 min on 16 vCPUs (Intel Xeon).", "UppASD, classical Heisenberg Monte Carlo temperature scan with the model's ground state and spin waves (2 spins and 664 couplings per cell, supercells of some thousands of spins): 6.2 min on 2 vCPUs (Intel Xeon).", "Together these used 2.0 vCPU-hours."]}}